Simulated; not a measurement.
{"formula": "Na3Sn2ClF6", "space_group": "R-3c", "property": "an insulator's quasiparticle gap, as photoemission measures it", "method": {"name": "G₀W₀, starting from the crystal as relaxed in r²SCAN", "program": "dft", "settings": {"start": "r²SCAN"}, "as_run": ["G₀W₀ from r²SCAN, by the DFT code, on the structure that r²SCAN relaxed in the DFT code, with the screening's full dependence on frequency and without spin–orbit coupling or phonons."], "by_quantity": ["band gap, least direct gap: G₀W₀ from r²SCAN"], "in_general": "One step of many-body perturbation theory corrects a starting functional's band edges for screened exchange and correlation. Excitons, phonons and spin–orbit coupling, which usually lower absorption edges, are left out. Started from r²SCAN it averaged 0.1 eV above 24 simple solids' measured gaps, and started from HSE06 0.3, scattering by 0.2. From r²SCAN, shallow filled d levels left gaps too narrow, by 1.4 eV in CuCl and 0.5 in ZnO, probably partly because our basis is incomplete. The DFT code calculates the quasiparticle levels. Our own scripts extrapolate them in plane waves and k-points, interpolate the corrections onto the crystal's denser bands, and for heavy atoms may estimate spin–orbit coupling from its effect in r²SCAN."}, "notes": ["G₀W₀ from r²SCAN, by the DFT code, on the structure that r²SCAN relaxed in the DFT code, with the screening's full dependence on frequency and without spin–orbit coupling or phonons."], "caution": "Some of these results are doubtful; see the notes after them.", "structure": {"cell": {"a": 5.722, "c": 42.993}, "sites": [["Na", "6b", 0, 0, 0], ["Na", "12c", 0, 0, 0.1844], ["Sn", "12c", 0, 0, 0.1081], ["Cl", "6a", 0, 0, 0.25], ["F", "36f", 0.0434, 0.418, 0.3069]], "relaxed_in": "r²SCAN", "starting_structure": "a calculated one from the Materials Cloud three-dimensional crystals database, as copied in the data set Massive Atomic Diversity"}, "values": {"band_gap_by_G₀W₀_from_r²SCAN_in_eV": 5.77, "least_direct_gap_by_G₀W₀_from_r²SCAN_in_eV": 5.97, "excess_of_the_least_direct_gap_over_the_band_gap_by_G₀W₀_from_r²SCAN_in_eV": 0.2}, "notes_on_the_results": {"notes": ["Band gap by G₀W₀: 5.77 eV, indirect, from the zone-boundary point k = (0, 0.5, 1) to a point near k = (0.32, 0.33, 1.12). The least direct gap is 5.97 eV, at a point near k = (0.27, 0.37, 0.93). Here k is in the reciprocal axes of the conventional cell.", "In r²SCAN, G₀W₀'s two edge states lie 3.66 eV apart. With bare exact exchange in place of r²SCAN's exchange and correlation they would lie 10.3 eV apart, so screening takes back 4.5 eV. The quasiparticles' weights Z are 0.78 at the top and 0.83 at the bottom.", "Convergence: 16 k-points, with the screening and the empty bands cut off at 100 eV, give an unconverged 5.49 eV. Extrapolating the mesh, from 4 and 16 points, changes that by −0.02 eV. Extrapolating the basis, by runs with harder PAW files and cutoffs of up to 260 eV on a coarser mesh, and by a remainder that is fitted to higher cutoffs in small cells, changes it by +0.30 eV. An edge lies between the mesh's points, where the correction is interpolated. The numerical error is about ±0.08 eV, mostly from the basis.", "Spin–orbit coupling changes r²SCAN's gap by under 0.02 eV."], "on_the_method": {"caveats": ["An edge lies between the mesh's points, where the correction is interpolated. The numerical error is about ±0.08 eV, mostly from the basis."], "uncertainty_of_the_calculation": {"band gap": "0.08 eV"}}}, "run_times": {"this_calculation": ["G₀W₀@r²SCAN quasiparticle energies with their ground state, 2 runs (24 atoms, 4 k-points): 18 s (1,027 bands, 100 eV screening cutoff) and 45 s (1,113 bands, 105 eV screening cutoff) on 4 vCPUs (AMD EPYC).", "G₀W₀@r²SCAN quasiparticle energies with their ground state, 2 runs (24 atoms): 21 s (16 k-points, 1,027 bands, 100 eV screening cutoff) and 38 s (4 k-points, 2,076 bands, 165 eV screening cutoff) on 16 vCPUs.", "G₀W₀@r²SCAN quasiparticle energies with their ground state (24 atoms, 4 k-points, 3,989 bands, 260 eV screening cutoff): 1.7 min on 60 vCPUs (AMD EPYC).", "r²SCAN single point with band energies, 2 runs (24 atoms, 32 k-points): 8 s (bands at 2 k-points) and 9 s (bands at 3 k-points) on 4 vCPUs (AMD EPYC).", "r²SCAN+SOC single point with band energies (24 atoms, 32 k-points, with a search for the band edges over many further k-points): 19 s on 16 vCPUs (AMD EPYC).", "Together these used 2.1 vCPU-hours."]}}